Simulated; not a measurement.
{"formula": "Ni4Zn", "space_group": "R-3m", "property": "electric field gradients and quadrupole couplings", "method": {"name": "r²SCAN", "program": "our DFT code", "known_error": "In our tests on 74 crystals, none a known magnet or with a U, 83 quadrupole couplings lay typically 10% from the measured ones, but small ones can be far off, and in four salts with nearly degenerate d orbitals Fe's Mössbauer splittings were mostly 1.6 to 3 times too large."}, "notes": ["The gradients are for atoms at rest. Vzz is the tensor's principal value of largest size. A coupling is the size of eQVzz/h, for the isotope's tabulated quadrupole moment Q (Stone, IAEA, INDC(NDS)-0833, 2021). A site's number counts its element's sites in the structure's order.", "The gradients are those of the magnetic state, whose order, uneven filling of the orbitals or slight distortion can give a site a gradient or an asymmetry that the structure's symmetry forbids. Where it makes a site's atoms differ, the largest is given. An NQR line leaves out the hyperfine field of that order, which would split it.", "The remaining notes are on the crystal's structure and ground state.", "Another structure of this formula, one from Alexandria in space group I4/m, lies 56 meV per atom below the crystal.", "r²SCAN can give a metal moments that are too large, or that the real one lacks, and can choose the wrong order."], "caution": "Some of these results are doubtful; see the notes after them.", "values": {"sites": {"Ni1": {"Vzz_1e21_V_per_m2": 0.46, "asymmetry": 0.0, "isotope": "61Ni", "quadrupole_coupling_size_MHz": 1.79, "highest_NQR_line_MHz": 0.894}, "Ni2": {"Vzz_1e21_V_per_m2": -1.23, "asymmetry": 0.0, "isotope": "61Ni", "quadrupole_coupling_size_MHz": 4.84, "highest_NQR_line_MHz": 2.42}, "Zn": {"Vzz_1e21_V_per_m2": -3.71, "asymmetry": 0.0, "Vzz_axis": "along c", "isotope": "67Zn", "quadrupole_coupling_size_MHz": 11.0, "highest_NQR_line_MHz": 3.29}}}, "structure": {"cell": {"a": 2.506, "c": 30.263}, "sites": [["Ni", "6c", 0, 0, 0.1993], ["Ni", "6c", 0, 0, 0.4018], ["Zn", "3a", 0, 0, 0]], "relaxed_in": "r²SCAN", "starting_structure": "a calculated one from the Alexandria database"}, "ground_state": {"method": "r²SCAN", "program": "our DFT code", "energy_above_hull_meV_per_atom": 75, "magnetic_order": "antiferromagnetic", "kind_of_order_is_decided_in_this_method": false}, "notes_on_the_results": {"notes": ["The gradient at Ni1 and Ni2 is less sure than the known error says. In our repeats of gradients over 0.3 × 10²¹ V/m² that passed our other checks, our DFT code's and VASP's sizes differed by over a quarter at 17 of 48 sites of Ni and 12 of 44 of Ir, against 4% of all others.", "At Ni1 and Ni2, a coarser mesh of k-points may change the gradient by up to a quarter, or by 0.04 × 10²¹ V/m² where it is small.", "The remaining notes are on the crystal's structure and ground state.", "The magnetic order is undecided, since the lowest states are too close to rank with confidence."]}, "run_times": {"this_property": ["Our DFT code, r²SCAN single point with electric field gradients, 2 runs (10 atoms, spin-polarised): 56 s (4,096 k-points) and 3.1 min (2,312 k-points) on 16 vCPUs."]}}